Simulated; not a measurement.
{"formula": "CoSb3", "space_group": "Im-3", "property": "sound speeds, the Debye temperature, and rough estimates of the thermal conductivity", "method": {"name": "Christoffel's equation for sound, starting from the crystal as relaxed in r²SCAN+D3", "program": "dft", "run_in": "r²SCAN+D3", "by_quantity": ["Debye temperature, longitudinal speed of sound, transverse speed of sound: r²SCAN+D3, from the elastic constants"], "in_general": "The elastic constants, from strained cells in the ground state's own method, give the speeds and the Debye temperature. Cahill's model gives the conductivity of a glass, and Slack's formula a rough one for the crystal, with no scattering calculated and the anharmonicity guessed from Poisson's ratio. In our test on 51 measured crystals, with r²SCAN's elastic constants, Slack's was typically off by a factor of 2.6, either way. The ground state's own program gives the stresses. Our own scripts fit the elastic constants to them, and apply the published formulas."}, "values": {"longitudinal_sound_speed_of_a_polycrystal_in_km/s": 4.93, "shear_sound_speed_of_a_polycrystal_in_km/s": 2.97, "Debye_mean_of_the_sound_speeds_in_km/s": 3.27, "highest_sound_speed_in_any_direction_in_km/s": 5.22, "lowest_sound_speed_in_any_direction_in_km/s": 2.76, "acoustic_impedance_of_a_polycrystal_in_MRayl": 38.1, "Debye_temperature_from_the_elastic_constants_in_K": 344, "least_lattice_thermal_conductivity_at_300_K_by_Cahill's_model_in_W/(m_K)": 0.7, "lattice_thermal_conductivity_at_300_K_by_Slack's_formula_in_W/(m_K)": 11.6}, "structure": {"cell": {"a": 9.003}, "sites": [["Co", "8c", 0.25, 0.25, 0.25], ["Sb", "24g", 0, 0.1586, 0.3339]], "relaxed_in": "r²SCAN+D3", "starting_structure": "a measured one from the Crystallography Open Database"}, "notes_on_the_results": {"notes": ["Sound, from the elastic constants by the DFT code's r²SCAN+D3: in a polycrystal 4.93 km/s lengthwise and 2.97 in shear, from a bulk modulus of 96.6 GPa, a shear modulus of 68.2 GPa and a density of 7.72 g/cm³. Its acoustic impedance is 38.1 MRayl.", "The three waves' speeds in km/s are 5.22, 2.76 and 2.76 along a. Over all directions they range from 2.76 to 5.22.", "Debye temperature: 344 K, from a mean speed of 3.27 km/s, which is over the single crystal's directions and weights the slowest waves most.", "Cahill's model gives 0.70 W/(m K) at 300 K for the conductivity that its lattice would have as a glass, which is roughly the least that it could have.", "Slack's formula gives 12 W/(m K) at 300 K, for 16 atoms in the primitive cell and a Grüneisen parameter of 1.34, which is only guessed from Poisson's ratio, 0.21. No scattering of phonons was calculated."]}, "run_times": {"this_calculation": ["r²SCAN+D3 relaxation in a fixed cell for the elastic constants, 2 runs (16 atoms, 9×9×9 k-mesh, 4 steps): 4.2 to 5.3 min each on 16 vCPUs (Intel Xeon)."]}}